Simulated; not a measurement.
{"formula": "CsRb3K2I6", "space_group": "C2/m", "property": "relaxed structure and formation energy", "method": {"name": "r²SCAN+rVV10", "program": "our DFT code"}, "notes": ["A learned potential took the relaxation's first steps, and DFT finished it. No distortion of lower symmetry was looked for, except any that an order of spins or orbitals brings, so the crystal may be unstable against one.", "The values with spin–orbit coupling rest on a further run, with no atom moved. All the others leave it out. In our tests on six compounds, our DFT code and VASP differed by 0.01 eV per atom on average in the coupling's effect on the formation energy.", "The hull is built from a list of measured and predicted phases of these elements, in the same method. Most of those were relaxed by a learned potential and then loosely by DFT, which in a few left the potential's cell as it was.", "A label such as Rb1 counts that element's sites, in the structure's order.", "The formation energy is relative to bcc Cs, bcc Rb, bcc K and solid I₂.", "Our list of phases has no other structure of this formula, so none was compared.", "The gap of a halide in r²SCAN+rVV10 is typically 25 to 35% too narrow, by our tests.", "With spin–orbit coupling a gap in r²SCAN+rVV10 is usually too narrow, so it needn't be nearer the real one than the gap without."], "structure": {"cell": {"a": 22.394, "b": 5.139, "c": 10.314, "beta": 103.13}, "sites": [["Cs", "2a", 0, 0, 0], ["Rb", "2c", 0, 0, 0.5], ["Rb", "4i", 0.3362, 0, 0.1686], ["K", "4i", 0.3307, 0, 0.6627], ["I", "4i", 0.1686, 0, 0.5773], ["I", "4i", 0.1715, 0, 0.0949], ["I", "4i", 0.4947, 0, 0.7364]], "relaxed_in": "r²SCAN+rVV10", "before_relaxation": {"source": "a calculated one from the Alexandria database", "space_group": "C2/m", "cell": {"a": 22.933, "b": 5.261, "c": 10.548, "beta": 103.33}, "sites": [["Cs", "2a", 0, 0, 0], ["Rb", "2c", 0, 0, 0.5], ["Rb", "4i", 0.3348, 0, 0.1693], ["K", "4i", 0.3311, 0, 0.6633], ["I", "4i", 0.1691, 0, 0.5769], ["I", "4i", 0.1707, 0, 0.0931], ["I", "4i", 0.496, 0, 0.7376]]}}, "values": {"formation_energy_eV_per_atom": -1.705, "energy_above_hull_meV_per_atom": 15, "cohesive_energy_eV_per_atom": 2.86, "band_gap_eV": 4.43, "gap_is_direct": true, "least_direct_gap_eV": 4.43, "density_g_per_cm3": 3.53, "volume_Å3_per_atom": 48.17, "magnetic_order": "none", "formation_energy_with_spin_orbit_eV_per_atom": -1.691, "band_gap_with_spin_orbit_eV": 4.12, "least_direct_gap_with_spin_orbit_eV": 4.12, "dimensions_of_bonding": 3, "is_polar": false, "nearest_neighbours_Å": {"K–I": 3.54, "Rb–I": 3.56, "Cs–I": 3.72}, "neighbours": {"Cs": "6 I (4 at 3.72 and 2 at 3.74 Å) [CsI₆ octahedron]", "Rb1": "6 I (4 at 3.56 and 2 at 3.68 Å) [RbI₆ octahedron]", "Rb2": "6 I (1 at 3.59, 3 at 3.69 and 2 at 3.72 Å) [RbI₆ octahedron, angles 88 to 94°]", "K": "6 I at 3.54 to 3.59 Å [KI₆ octahedron]", "I1": "3 K (1 at 3.54 and 2 at 3.57 Å) and 3 Rb (1 at 3.68 and 2 at 3.69 Å)", "I2": "3 Rb (1 at 3.59 and 2 at 3.72 Å), 2 K at 3.59 Å and 1 Cs at 3.74 Å", "I3": "3 Rb (2 at 3.56 and 1 at 3.69 Å), 1 K at 3.58 Å and 2 Cs at 3.72 Å"}, "lowest_mixture_of_other_formulas": [{"formula": "RbI", "space_group": "Fm-3m", "share_of_atoms": 0.5, "formation_energy_eV_per_atom": -1.71, "structure_is_from": "the Materials Project"}, {"formula": "KI", "space_group": "Fm-3m", "share_of_atoms": 0.333, "formation_energy_eV_per_atom": -1.693, "structure_is_from": "the Materials Project"}, {"formula": "CsI", "space_group": "Pm-3m", "share_of_atoms": 0.167, "formation_energy_eV_per_atom": -1.802, "structure_is_from": "the Materials Project"}], "energy_above_that_mixture_meV_per_atom": 15}, "notes_on_the_results": {"notes": ["No moments survive from a start with parallel spins.", "The band gap is direct, at Γ."], "on_the_method": {"known_error": "On compounds with a large volume per atom in our tests, it missed measured formation enthalpies by 0.06 eV per atom and volumes by 1.7% on average. Its competing phases and elements may have used any of our builds. Put on one zero, their energies agreed within 0.13 meV per atom in nine of ten, but about one magnetic run in fifty ended in another state."}}, "run_times": {"relaxation_and_ground_state": ["The learned potential PET-MAD, first guess at the structure, which DFT may not use (12 atoms): 12 s on 4 vCPUs (Intel Xeon).", "Our DFT code, r²SCAN+rVV10 single point (12 atoms, 25 k-points, spin-polarised): 6 s on 16 vCPUs (AMD EPYC).", "Our DFT code, r²SCAN+rVV10 single point (12 atoms, 15 k-points): 20 s on 4 vCPUs (Intel Xeon).", "Our DFT code, r²SCAN+rVV10 relaxation, 2 runs (12 atoms): 14 s (80 k-points, 2 steps) and 18 s (25 k-points, 5 steps) on 16 vCPUs (Intel Xeon).", "Our DFT code, r²SCAN+rVV10 single point with band energies (12 atoms, 25 k-points, bands at 49 k-points): 10 s on 16 vCPUs (AMD EPYC).", "Our DFT code, r²SCAN+rVV10 single point with band energies (12 atoms, 25 k-points, bands at 5 k-points): 33 s on 4 vCPUs (Intel Xeon).", "Our DFT code, r²SCAN+rVV10+SOC single point with band energies, 2 runs (12 atoms, 15 k-points): 23 s (bands at 9 k-points) and 28 s (with a search for the band edges over many further k-points) on 16 vCPUs (Intel Xeon).", "Together these used 31 vCPU-minutes."]}}